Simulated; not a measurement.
{"formula": "Mg4Ga2N", "space_group": "I4_1/amd", "property": "relaxed structure and formation energy", "method": {"name": "r²SCAN", "program": "dft", "known_error": "On alloys and other crystals with few anions or none in our tests, it missed measured formation enthalpies by 0.05 eV per atom and volumes by 1.5% on average. Its competing phases and elements may have used one too. Put on one zero, their energies agreed within 0.13 meV per atom in nine of ten, but about one magnetic run in fifty ended in another state."}, "notes": ["A learned potential took the relaxation's first steps, and DFT finished it. No distortion of lower symmetry was looked for, except any that an order of spins or orbitals brings, so the crystal may be unstable against one.", "The hull is built from a list of measured and predicted phases of these elements, in the same method. Most of those were relaxed by a learned potential and then loosely by DFT, which in a few left the potential's cell as it was.", "The states at the Fermi level are averaged over about 0.1 eV.", "A label such as Mg1 counts that element's sites, in the structure's order.", "The formation energy is relative to hcp Mg, α-Ga and N₂ molecules.", "Our list of phases has no other structure of this formula, so none was compared."], "structure": {"origin_choice": 2, "cell": {"a": 4.225, "c": 25.279}, "sites": [["Mg", "8e", 0, 0.25, 0.1222], ["Mg", "8e", 0, 0.25, 0.7916], ["Ga", "8e", 0, 0.25, 0.2839], ["N", "4a", 0, 0.75, 0.125]], "relaxed_in": "r²SCAN", "before_relaxation": {"source": "a calculated one, made by putting other elements into a structure from the Materials Project or the Crystallography Open Database and relaxing it with the learned potential PET-OMat", "space_group": "I4_1/amd", "origin_choice": 2, "cell": {"a": 4.28, "c": 25.417}, "sites": [["Mg", "8e", 0, 0.25, 0.1227], ["Mg", "8e", 0, 0.25, 0.7911], ["Ga", "8e", 0, 0.25, 0.2839], ["N", "4a", 0, 0.75, 0.125]]}}, "values": {"formation_energy_eV_per_atom": -0.438, "energy_above_hull_meV_per_atom": 0, "cohesive_energy_eV_per_atom": 2.91, "band_gap_eV": 0.0, "states_at_fermi_level_per_eV_per_atom": 0.11, "unenhanced_sommerfeld_coefficient_mJ_per_K2_per_mol_of_atoms": 0.26, "density_g_per_cm3": 3.69, "volume_Å3_per_atom": 16.12, "magnetic_order": "none", "dimensions_of_bonding": 3, "is_polar": false, "nearest_neighbours_Å": {"Mg–N": 2.11, "Ga–Ga": 2.72}, "neighbours": {"Mg1": "2 N at 2.11 Å (176° apart), 8 Mg (2 at 2.93, 4 at 2.99 and 2 at 3.03 Å) and 4 Ga (2 at 3.07 and 2 at 3.18 Å)", "Mg2": "1 N at 2.11 Å, 6 Ga (2 at 2.85 and 4 at 2.99 Å) and 6 Mg (2 at 2.93, 2 at 2.98 and 2 at 3.03 Å)", "Ga": "2 Ga at 2.72 Å and 10 Mg at 2.85 to 3.18 Å [cuboctahedron]", "N": "6 Mg at 2.11 Å [NMg₆ octahedron]"}, "lowest_mixture_of_other_formulas": [{"formula": "MgGa", "space_group": "Cmcm", "share_of_atoms": 0.429, "formation_energy_eV_per_atom": -0.173, "structure_is_by_analogy": true}, {"formula": "Mg3N2", "space_group": "Ia-3", "share_of_atoms": 0.357, "formation_energy_eV_per_atom": -0.922, "structure_is_from": "the Materials Project"}, {"formula": "Mg2Ga", "space_group": "P-62c", "share_of_atoms": 0.214, "formation_energy_eV_per_atom": -0.154, "structure_is_from": "the Materials Project"}], "energy_above_that_mixture_meV_per_atom": -2}, "notes_on_the_results": {"notes": ["No moments survive from a start with parallel spins."]}, "run_times": {"relaxation_and_ground_state": ["The learned potential PET-MAD, first guess at the structure, which DFT may not use (14 atoms): 13 s on 4 vCPUs (AMD EPYC).", "r²SCAN single point, 4 runs (14 atoms): from 9 s (144 k-points, light settings) to 19 s (400 k-points) on 4 vCPUs (AMD EPYC), summing to 51 s.", "r²SCAN relaxation (14 atoms, 243 k-points, 5 steps): 8 s on 16 vCPUs (AMD EPYC).", "r²SCAN single point with band energies (14 atoms, 243 k-points, bands at 106 k-points): 10 s on 16 vCPUs (AMD EPYC).", "Together these used 9.1 vCPU-minutes."]}}